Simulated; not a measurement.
{"series": "Binding of L, with a charge of −1, to give Co(III) with 5 × L, at a net charge of −2", "what_changes": "the ligand L", "about": "These values are gathered from the members' own records, and the series may have further members that aren't given here. A pair of members is compared in the methods that have both. The methods disagree on it if two put it in opposite orders, each by more than any stated margin, and it's otherwise too close to tell if one is within that margin. Signs are counted likewise. A percentage is null where the mean size is within the margin. Agreement between methods doesn't show that they're right.", "quantities": [{"quantity": "log₁₀ K of binding, with 12 outer waters", "methods_and_checks": ["Single points in def2-TZVPD and SMD water, with any CCSD(T) in a local approximation (DLPNO) and near its basis limit, on B3LYP-D4's structures and vibrations of the lowest forms that a learned potential proposed, at 25 °C. Any CCSD(T) has ωB97M-V's outer waters. All methods share their arrangements, which scatter by about 6 kJ/mol a solute, so small differences between members may be chance. Against 553 binding constants that were measured, or follow from measured constants, ωB97M-V's values with 12 outer waters were 2.5 powers of ten off on average (50% of their mean size), with a mean error of +1.8. The other methods' average misses were: PBE0-D3(BJ) 3.3, r²SCAN-D4 2.9, CCSD(T) 2.5 (on 131). Between like-charged cases that differ only in the ion or the ligand, the 2741 changes were off by 67% of their measured mean size, and 92% of the 1754 of a power of ten or more had the right sign. Within one oxidation state, the 2708 changes were off by 67% of their measured mean size, and 92% of the 1736 of a power of ten or more had the right sign. The check of ωB97M-V, whose marks were 2 powers of ten, 50% and 85%, was missed."], "members": [{"member": "chloride, as Cl⁻", "note": "[CoCl₄(H₂O)₂]⁻ + Cl⁻ ⇌ [CoCl₅(H₂O)]²⁻ + H₂O. For a cluster of [CoCl₄(H₂O)₂]⁻: Its closed shell is unstable: letting the spins polarise lowers PBE0's energy by 0.01 eV in a small basis, but the energies are the closed shell's. For a cluster of [CoCl₅(H₂O)]²⁻: Its closed shell is unstable: letting the spins polarise lowers PBE0's energy by 0.02 eV in a small basis, but the energies are the closed shell's. Its record lists a doubt.", "ωB97M-V": -5.7, "PBE0-D3(BJ)": -6.3, "r²SCAN-D4": -6.0, "CCSD(T)": -5.0}, {"member": "fluoride, as F⁻", "note": "[CoF₄(H₂O)₂]⁻ + F⁻ ⇌ [CoF₅(H₂O)]²⁻ + H₂O. Its record lists a doubt.", "ωB97M-V": -1.5, "PBE0-D3(BJ)": -2.8, "r²SCAN-D4": -2.9, "CCSD(T)": -1.2}], "agreement": {"margin": 0.5, "all methods": {"on_each_member's_sign": {"agree": 2, "disagree": 0}, "on_each_pair's_order": {"agree": 1, "disagree": 0}}, "PBE0-D3(BJ) against ωB97M-V": {"on_each_member's_sign": {"agree": 2, "disagree": 0}, "on_each_pair's_order": {"agree": 1, "disagree": 0}, "mean_difference": -0.95, "mean_absolute_difference_as_percent_of_the_mean_size": 26.4, "mean_absolute_difference_in_changes_between_members_as_percent_of_their_mean_size": 16.7}, "r²SCAN-D4 against ωB97M-V": {"on_each_member's_sign": {"agree": 2, "disagree": 0}, "on_each_pair's_order": {"agree": 1, "disagree": 0}, "mean_difference": -0.85, "mean_absolute_difference_as_percent_of_the_mean_size": 23.6, "mean_absolute_difference_in_changes_between_members_as_percent_of_their_mean_size": 26.2}, "CCSD(T) against ωB97M-V": {"on_each_member's_sign": {"agree": 2, "disagree": 0}, "on_each_pair's_order": {"agree": 1, "disagree": 0}, "mean_difference": 0.5, "mean_absolute_difference_as_percent_of_the_mean_size": 13.9, "mean_absolute_difference_in_changes_between_members_as_percent_of_their_mean_size": 9.5}}}, {"quantity": "log₁₀ K of binding, with no outer waters", "methods_and_checks": ["Single points in def2-TZVPD and SMD water, with any CCSD(T) in a local approximation (DLPNO) and near its basis limit, on B3LYP-D4's structures and vibrations of the lowest forms that a learned potential proposed, at 25 °C. Each species' form was chosen by ωB97M-V, allowing for outer waters, and so needn't be its lowest without them, or in another method. Against 553 binding constants that were measured, or follow from measured constants, ωB97M-V's values with no outer waters were 9.3 powers of ten off on average (185% of their mean size), with a mean error of +9.3. The other methods' average misses were: PBE0-D3(BJ) 10.0, r²SCAN-D4 10.1, LC-ωPBE-D3(BJ) 10.4, CCSD(T) 9.1 (on 188). Between like-charged cases that differ only in the ion or the ligand, the 2741 changes were off by 121% of their measured mean size, and 93% of the 1754 of a power of ten or more had the right sign. Within one oxidation state, the 2708 changes were off by 120% of their measured mean size, and 93% of the 1736 of a power of ten or more had the right sign. The check of ωB97M-V, whose marks were 2 powers of ten, 50% and 85%, was missed."], "members": [{"member": "chloride, as Cl⁻", "note": "[CoCl₄(H₂O)₂]⁻ + Cl⁻ ⇌ [CoCl₅(H₂O)]²⁻ + H₂O. For [CoCl₄(H₂O)₂]⁻: Its closed shell is unstable: letting the spins polarise lowers PBE0's energy by 0.01 eV in a small basis, but the energies are the closed shell's. For [CoCl₅(H₂O)]²⁻: Its closed shell is unstable: letting the spins polarise lowers PBE0's energy by 0.04 eV in a small basis, but the energies are the closed shell's. Its record lists a doubt.", "ωB97M-V": -1.3, "PBE0-D3(BJ)": -0.8, "r²SCAN-D4": -1.0, "LC-ωPBE-D3(BJ)": -1.4, "CCSD(T)": -0.6}, {"member": "fluoride, as F⁻", "note": "[CoF₄(H₂O)₂]⁻ + F⁻ ⇌ [CoF₅(H₂O)]²⁻ + H₂O. Its record lists a doubt.", "ωB97M-V": 8.4, "PBE0-D3(BJ)": 8.0, "r²SCAN-D4": 8.7, "LC-ωPBE-D3(BJ)": 7.4, "CCSD(T)": 8.7}], "agreement": {"margin": 0.5, "all methods": {"on_each_member's_sign": {"agree": 2, "disagree": 0}, "on_each_pair's_order": {"agree": 1, "disagree": 0}}, "PBE0-D3(BJ) against ωB97M-V": {"on_each_member's_sign": {"agree": 2, "disagree": 0}, "on_each_pair's_order": {"agree": 1, "disagree": 0}, "mean_difference": 0.05, "mean_absolute_difference_as_percent_of_the_mean_size": 9.3, "mean_absolute_difference_in_changes_between_members_as_percent_of_their_mean_size": 9.3}, "r²SCAN-D4 against ωB97M-V": {"on_each_member's_sign": {"agree": 2, "disagree": 0}, "on_each_pair's_order": {"agree": 1, "disagree": 0}, "mean_difference": 0.3, "mean_absolute_difference_as_percent_of_the_mean_size": 6.2, "mean_absolute_difference_in_changes_between_members_as_percent_of_their_mean_size": 0.0}, "LC-ωPBE-D3(BJ) against ωB97M-V": {"on_each_member's_sign": {"agree": 2, "disagree": 0}, "on_each_pair's_order": {"agree": 1, "disagree": 0}, "mean_difference": -0.55, "mean_absolute_difference_as_percent_of_the_mean_size": 11.3, "mean_absolute_difference_in_changes_between_members_as_percent_of_their_mean_size": 9.3}, "CCSD(T) against ωB97M-V": {"on_each_member's_sign": {"agree": 2, "disagree": 0}, "on_each_pair's_order": {"agree": 1, "disagree": 0}, "mean_difference": 0.5, "mean_absolute_difference_as_percent_of_the_mean_size": 10.3, "mean_absolute_difference_in_changes_between_members_as_percent_of_their_mean_size": 4.1}}}, {"quantity": "the product's shortest bond from the centre to that ligand, in Å", "methods_and_checks": ["B3LYP-D4 in C-PCM water, with no outer waters. Each species' form was chosen by ωB97M-V, allowing for outer waters, and so needn't be its lowest without them, or in another method."], "members": [{"member": "chloride, as Cl⁻", "note": "In [CoCl₅(H₂O)]²⁻. For [CoCl₅(H₂O)]²⁻: Its closed shell is unstable: letting the spins polarise lowers PBE0's energy by 0.04 eV in a small basis, but the energies are the closed shell's.", "B3LYP-D4": 2.261}, {"member": "fluoride, as F⁻", "note": "In [CoF₅(H₂O)]²⁻.", "B3LYP-D4": 1.849}]}]}